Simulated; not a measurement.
{"material": "amorphous Si₂₁Ge₁₇Te₆₂", "family": "selector and phase-change alloys", "design": {"base": "Te", "second": "Ge", "second_percent": 17, "third": "Si", "third_percent": 21, "fourth": null, "fourth_percent": 0}, "nominal_atomic_percent": {"Ge": 17.0, "Si": 21.0, "Te": 62.0}, "method": "One cell of this glass, which learned potentials quenched from the melt and DFT then relaxed. One cell's values scatter about the glass's. The melts were cooled under a load, which was chosen to bring six trial glasses near their measured densities. So fast a quench leaves more disorder than a real glass has, and the composition may really crystallise or unmix. VASP then calculated the cells in r²SCAN+rVV10 at one k-point, without spin. A cell counts as relaxed if no force is over 0.15 eV/Å. A learned potential proposes how the ions follow a strain or a field, and directions in which it slides are pinned. That can leave one cell's modulus a fifth too high. The moduli are Voigt's averages, an upper bound. Neighbours are counted within 0.4 Å of the sum of their covalent radii but not across four-membered rings, and their means are over the atoms. The mean bond length averages each kind of bond's median. The formation energy is from the elements' crystals and molecules, whose runs had their own cutoff and k-meshes, with no correction. The electrons' responses are plain r²SCAN's. The spectrum is of independent electrons on a finer mesh, with the empty bands raised by HSE06's shift. Tauc's line is fitted where α is 100,000 to 400,000 per cm. The index is at 1550 nm, from that spectrum alone. The index leaves out the defects' absorption, below the Tauc gap or under 0.25 eV in r²SCAN. A nearly gapless cell's index can be a fifth from the others'.", "check_against_measurements": {"summary": "Against measurements on chalcogenide films and glasses, this method's mean error, and its root-mean-square error in a change, were: density 3% low and 4% (32 cases, and 1 with no value); Young's modulus 14% low and 20% (32 cases); index 7% high and 11% (18 cases); dielectric constant κ 4% high and 24% (8 cases, and 2 with no value); Tauc gap 22% low and 29% (27 cases). Over amorphous materials of all sorts, they were 1% high and 2% for 50 bond lengths, and 1% high and 13% for 53 coordination numbers. Between like materials the Tauc gap did no better than predicting no change. There were too few cases to judge dielectric constant κ. No formation energy or thermal conductivity was compared.", "properties": {"density": {"bar": "met", "least_change_taken_as_resolved": "10%"}, "Young's modulus": {"bar": "missed, with an error in a change of 20%, against a bar of 13% and 44% for predicting no change", "least_change_taken_as_resolved": "22%"}, "refractive index": {"bar": "missed, with an error in a change of 11%, against a bar of 3.5% and 22% for predicting no change", "least_change_taken_as_resolved": "13%"}, "mean bond length": {"bar": "missed, with an error in a change of 2.7% among films, against a bar of 2% and 22% for predicting no change", "least_change_taken_as_resolved": "4%"}, "mean coordination number": {"bar": "missed, with an error in a change of 13% (15% among films), against a bar of 10% and 69% for predicting no change", "least_change_taken_as_resolved": "17%"}}, "failed": {"Tauc gap, between like materials": "an error in a change of 29%, against a bar of 9% and 24% for predicting no change"}}, "atoms_in_the_cell": {"Ge": 17, "Si": 21, "Te": 62}, "density_g_per_cm3": 4.783, "youngs_modulus_gpa": 23.516, "mean_coordination": 2.82, "mean_bond_length_angstrom": 2.586, "formation_energy_ev_per_atom": 0.041, "static_dielectric_constant": 17.599, "refractive_index": 4.016, "tauc_gap_ev": 0.366, "bulk_modulus_gpa": 16.275, "shear_modulus_gpa": 9.338, "electronic_dielectric_constant": 12.471, "hse06_gap_between_levels_at_gamma_ev": 0.646, "failures": [], "structure_from_the_learned_potential": {"cubic_cell_side_angstrom": 14.968, "positions_angstrom": {"Ge": [[0.087, 5.551, 1.819], [12.791, 6.479, 2.372], [2.557, 8.15, 13.898], [8.668, 9.211, 10.629], [11.414, 4.537, 2.821], [11.831, 12.483, 2.05], [7.18, 12.819, 8.421], [12.63, 10.312, 4.415], [11.107, 8.513, 11.256], [12.231, 1.999, 8.915], [9.826, 1.108, 8.499], [3.669, 13.879, 4.335], [9.655, 13.087, 5.077], [14.186, 10.835, 11.133], [13.694, 7.836, 13.589], [5.824, 2.754, 9.395], [9.48, 13.56, 8.939]], "Si": [[7.144, 9.918, 6.627], [4.743, 5.303, 13.874], [14.771, 14.273, 9.643], [0.402, 2.573, 11.414], [7.595, 13.916, 12.12], [3.651, 3.138, 13.791], [1.948, 11.04, 6.093], [9.435, 14.943, 0.376], [7.943, 7.242, 5.015], [4.214, 3.58, 6.559], [9.036, 4.826, 3.279], [2.191, 4.43, 4.196], [7.182, 11.925, 0.658], [6.743, 6.701, 11.922], [13.511, 5.597, 9.859], [10.855, 1.19, 3.993], [3.718, 12.048, 2.768], [9.979, 1.731, 1.811], [14.234, 7.72, 9.212], [1.247, 2.94, 13.61], [2.299, 0.234, 1.214]], "Te": [[8.544, 1.054, 13.236], [0.519, 5.36, 14.194], [0.373, 0.814, 14.66], [11.471, 13.616, 14.728], [2.291, 10.221, 3.74], [3.255, 13.084, 6.781], [12.306, 9.294, 9.002], [7.831, 13.931, 2.021], [8.512, 4.889, 5.748], [4.884, 2.018, 11.876], [2.712, 9.217, 7.728], [5.278, 1.316, 7.119], [2.727, 12.785, 0.586], [12.313, 4.464, 7.965], [9.006, 10.24, 0.266], [9.416, 8.915, 6.237], [1.778, 0.696, 10.432], [13.799, 0.398, 7.575], [12.418, 14.183, 3.98], [4.219, 6.309, 11.601], [9.551, 12.524, 11.349], [4.39, 7.131, 0.584], [1.699, 3.511, 6.482], [13.16, 13.49, 11.346], [1.471, 0.098, 3.606], [0.565, 9.064, 0.378], [12.313, 10.132, 13.043], [11.567, 7.519, 0.422], [11.678, 3.144, 0.653], [12.854, 2.146, 11.52], [8.501, 2.945, 9.771], [5.924, 12.75, 13.588], [7.259, 4.946, 13.673], [5.765, 10.63, 2.299], [0.908, 4.735, 10.239], [10.098, 10.719, 2.95], [0.698, 8.412, 11.105], [5.537, 0.628, 4.259], [9.05, 0.878, 5.848], [6.437, 10.38, 9.02], [3.551, 10.248, 12.543], [0.627, 7.543, 7.064], [0.899, 12.021, 9.123], [1.452, 12.049, 12.306], [14.092, 11.229, 2.331], [0.704, 3.163, 2.619], [5.654, 8.142, 5.637], [12.312, 3.053, 4.767], [14.494, 11.605, 6.454], [10.908, 12.217, 7.335], [1.689, 6.77, 3.42], [7.063, 9.07, 12.783], [4.333, 1.753, 0.856], [8.11, 6.681, 9.833], [4.736, 4.45, 4.253], [6.926, 12.351, 5.76], [5.881, 14.284, 10.197], [11.987, 5.979, 11.832], [12.754, 7.655, 4.672], [7.787, 2.943, 2.161], [8.225, 7.072, 2.505], [5.162, 5.082, 8.327]]}}, "structure_relaxed_by_dft": {"cubic_cell_side_angstrom": 15.007, "positions_angstrom": {"Ge": [[0.067, 5.556, 1.812], [12.823, 6.494, 2.321], [2.381, 8.193, 14.143], [8.791, 9.333, 10.398], [11.423, 4.557, 2.804], [11.881, 12.545, 2.052], [7.203, 12.854, 8.53], [12.354, 10.267, 4.382], [11.11, 8.448, 11.271], [12.296, 2.021, 8.95], [9.921, 1.082, 8.541], [3.787, 13.948, 4.379], [9.723, 13.046, 5.157], [14.384, 11.017, 11.39], [13.696, 7.871, 13.603], [5.937, 2.856, 9.357], [9.54, 13.581, 9.002]], "Si": [[7.099, 9.944, 6.647], [4.694, 5.367, 13.85], [14.762, 14.295, 9.614], [0.475, 2.521, 11.424], [7.581, 13.981, 12.167], [3.65, 3.193, 13.806], [2.057, 11.107, 6.14], [9.46, 14.945, 0.353], [7.919, 7.273, 5.017], [4.277, 3.603, 6.55], [9.059, 4.864, 3.259], [2.152, 4.357, 4.213], [7.154, 11.85, 0.533], [6.791, 6.837, 11.916], [13.676, 5.602, 9.931], [10.816, 1.149, 4.009], [3.839, 12.086, 2.837], [9.992, 1.678, 1.821], [14.316, 7.753, 9.278], [1.28, 2.906, 13.628], [2.346, 0.337, 1.282]], "Te": [[8.536, 1.068, 13.28], [0.431, 5.305, 14.201], [0.462, 0.759, 14.659], [11.542, 13.662, 14.743], [2.414, 10.245, 3.802], [3.294, 13.211, 6.824], [12.272, 9.14, 8.964], [7.896, 13.796, 1.936], [8.472, 4.91, 5.72], [4.675, 2.099, 11.746], [2.805, 9.283, 7.796], [5.432, 1.386, 7.114], [2.878, 12.941, 0.682], [12.355, 4.525, 8.093], [8.97, 10.119, 0.035], [9.384, 8.934, 6.281], [1.788, 0.589, 10.41], [13.848, 0.444, 7.552], [12.438, 14.231, 3.987], [4.273, 6.483, 11.61], [9.473, 12.499, 11.396], [4.336, 7.149, 0.584], [1.766, 3.37, 6.481], [13.109, 13.474, 11.303], [1.586, 0.17, 3.692], [0.365, 8.995, 0.545], [12.385, 10.16, 13.032], [11.537, 7.405, 0.315], [11.774, 3.032, 0.726], [12.968, 2.048, 11.54], [8.627, 3.037, 9.637], [5.857, 12.845, 13.598], [7.235, 5.07, 13.677], [5.766, 10.564, 2.212], [0.994, 4.642, 10.178], [10.067, 10.758, 2.768], [0.713, 8.513, 11.21], [5.682, 0.622, 4.202], [9.045, 0.687, 5.892], [6.339, 10.403, 9.031], [3.45, 10.23, 12.813], [0.796, 7.502, 7.22], [0.779, 11.976, 9.068], [1.456, 12.133, 12.591], [14.125, 11.297, 2.552], [0.527, 3.152, 2.702], [5.629, 8.178, 5.601], [12.155, 3.076, 4.857], [14.608, 11.596, 6.494], [10.975, 12.202, 7.411], [1.652, 6.718, 3.495], [7.185, 9.28, 12.615], [4.23, 2.033, 0.972], [8.107, 6.769, 9.799], [4.697, 4.472, 4.22], [6.988, 12.401, 5.873], [5.922, 14.442, 10.258], [12.16, 5.977, 11.928], [12.75, 7.66, 4.636], [7.846, 2.97, 2.113], [8.222, 7.118, 2.512], [5.184, 5.163, 8.276]]}}, "run_times": ["melt and quench on a learned NEP in LAMMPS, and an anneal on PET-MAD-S 1.6, 6 runs (100 atoms): 758 to 940 s each on 4 vCPUs (AMD EPYC, Intel Xeon).", "r²SCAN+rVV10 relaxation in VASP, 6 runs (100 atoms): 511 to 1,342 s each on 16 vCPUs (AMD EPYC).", "r²SCAN response to a field in VASP, 3 runs (100 atoms): 2,195 to 3,136 s each on 16 vCPUs (AMD EPYC, Intel Xeon).", "r²SCAN+rVV10 force constants in VASP, 3 runs (100 atoms): 512 to 874 s each on 16 vCPUs (AMD EPYC).", "r²SCAN+rVV10 elastic constants in VASP, 6 runs (100 atoms): 797 to 2,525 s each on 16 vCPUs (AMD EPYC, Intel Xeon).", "HSE06 levels in VASP, 4 runs (100 atoms): 249 to 290 s each on 16 vCPUs (AMD EPYC).", "r²SCAN optical spectrum in VASP, 4 runs (100 atoms): 658 to 926 s each on 16 vCPUs (AMD EPYC).", "r²SCAN response to a field in VASP, with no result: 88 s on 16 vCPUs (AMD EPYC)."]}